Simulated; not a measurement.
{"formula": "CsMgPO4", "space_group": "P2_1/c", "property": "phonon spectrum", "method": {"name": "harmonic phonons by finite displacements in r²SCAN", "program": "The DFT code for the forces and phonopy 4.13 for the interpolation, with our own scripts for the force constants and sums", "known_error": "In our tests of r²SCAN on insulators without moments, the highest optical frequency at Γ, without any longitudinal shift, was typically 1.3% from the measured one (91 crystals) and the entropy at 298 K 1.2% (62), with nine in ten within about 6 and 4%, but one soft polar mode was 30% too low."}, "notes": ["The force constants are from frozen waves at 8 distinct wavevectors, on a superlattice that is at least 11 Å across.", "The LO–TO splitting is from Born charges and ε∞ found by perturbation theory with r²SCAN.", "The optical frequencies at Γ are without the shift of the longitudinal modes.", "The sums over the modes are given whether or not the crystal survives to each temperature, and leave out anharmonicity and thermal expansion.", "An instability between the calculated wavevectors could be missed, as could a weak one to a uniform strain.", "The Debye temperature is that of a Debye spectrum with the same mean frequency, and can lie far from the usual one, which rests on the sound waves.", "The dispersion's lines are in the reciprocal axes of the conventional cell, and run from Γ up to the wave that doubles the primitive cell. A point with * is interpolated, which is least sure for the lowest branches, and can make a real mode imaginary. At ζ = 0 the longitudinal modes have their shift for that direction.", "Wavevectors q are in the reciprocal axes of the conventional cell.", "The remaining notes are on the crystal's structure and ground state.", "The gap in r²SCAN is typically 20 to 30% too narrow, by our tests."], "structure": {"cell": {"a": 5.52, "b": 9.015, "c": 11.031, "beta": 119.34}, "sites": [["Cs", "4e", 0.0448, 0.0027, 0.2922], ["Mg", "4e", 0.3381, 0.6799, 0.5815], ["P", "4e", 0.3272, 0.2011, 0.0852], ["O", "4e", 0.0314, 0.2424, 0.4846], ["O", "4e", 0.3328, 0.0314, 0.0857], ["O", "4e", 0.4132, 0.2423, 0.732], ["O", "4e", 0.4716, 0.7385, 0.9625]], "relaxed_in": "r²SCAN", "starting_structure": "a measured one from the Crystallography Open Database"}, "values": {"has_imaginary_modes": false, "highest_frequency_cm-1": 1175, "optical_frequencies_at_gamma_cm-1": [31, 32, 43, 48, 49, 50, 51, 52, 59, 61, 62, 64, 66, 73, 85, 89, 95, 101, 104, 111, 118, 121, 125, 138, 146, 150, 152, 171, 181, 184, 202, 221, 265, 336, 342, 348, 350, 350, 360, 361, 376, 384, 387, 387, 391, 417, 427, 445, 454, 456, 462, 470, 471, 581, 584, 584, 586, 588, 592, 597, 601, 614, 622, 651, 669, 1006, 1011, 1016, 1017, 1032, 1034, 1036, 1038, 1067, 1068, 1081, 1099, 1099, 1137, 1141, 1146], "highest_longitudinal_frequency_at_gamma_cm-1": 1175, "frequencies_at_zone_boundary_cm-1": {"q = (0, 0, 1/2)": [27, 27, 40, 40, 46, 46, 49, 49, 52, 52, 60, 60, 63, 63, 72, 72, 89, 89, 95, 95, 97, 97, 124, 124, 126, 126, 144, 144, 148, 148, 166, 166, 187, 187, 235, 235, 345, 345, 347, 347, 352, 352, 374, 374, 387, 387, 408, 408, 419, 419, 459, 459, 463, 463, 470, 470, 585, 585, 586, 586, 587, 587, 601, 601, 619, 619, 660, 660, 1011, 1011, 1016, 1016, 1035, 1035, 1036, 1036, 1074, 1074, 1100, 1100, 1135, 1135, 1145, 1145], "q = (0, 1/2, 0)": [30, 30, 32, 32, 44, 44, 50, 50, 54, 54, 56, 56, 60, 60, 74, 74, 76, 76, 86, 86, 101, 101, 121, 121, 125, 125, 128, 128, 148, 148, 177, 177, 194, 194, 246, 246, 342, 342, 346, 346, 357, 357, 376, 376, 379, 379, 399, 399, 420, 420, 458, 458, 463, 463, 472, 472, 583, 583, 587, 587, 592, 592, 598, 598, 621, 621, 660, 660, 1008, 1008, 1017, 1017, 1033, 1033, 1037, 1037, 1068, 1068, 1088, 1088, 1135, 1135, 1162, 1162], "q = (1/2, 0, 0)": [31, 35, 38, 42, 42, 45, 49, 50, 51, 52, 58, 60, 61, 63, 72, 74, 74, 80, 95, 118, 119, 126, 132, 133, 135, 149, 150, 154, 168, 181, 186, 190, 228, 240, 248, 263, 333, 334, 338, 339, 346, 358, 364, 365, 374, 378, 379, 391, 421, 428, 432, 439, 460, 472, 474, 481, 570, 570, 571, 576, 601, 603, 605, 607, 638, 640, 640, 645, 1007, 1008, 1010, 1011, 1051, 1055, 1060, 1063, 1079, 1083, 1085, 1087, 1114, 1115, 1142, 1149], "q = (0, 1/2, 1/2)": [35, 35, 37, 37, 43, 43, 48, 48, 56, 56, 58, 58, 64, 64, 68, 68, 82, 82, 101, 101, 105, 105, 119, 119, 135, 135, 135, 135, 150, 150, 150, 150, 191, 191, 236, 236, 343, 343, 346, 346, 353, 353, 374, 374, 391, 391, 398, 398, 425, 425, 456, 456, 466, 466, 472, 472, 584, 584, 586, 586, 594, 594, 596, 596, 622, 622, 655, 655, 1012, 1012, 1015, 1015, 1035, 1035, 1035, 1035, 1073, 1073, 1085, 1085, 1133, 1133, 1162, 1162], "q = (1/2, 1/2, 0)": [35, 35, 40, 40, 48, 48, 53, 53, 55, 55, 58, 58, 59, 59, 69, 69, 87, 87, 94, 94, 119, 119, 132, 132, 141, 141, 151, 151, 175, 175, 185, 185, 241, 241, 252, 252, 336, 336, 342, 342, 348, 348, 367, 367, 372, 372, 388, 388, 424, 424, 434, 434, 471, 471, 480, 480, 571, 571, 578, 578, 600, 600, 607, 607, 637, 637, 639, 639, 1007, 1007, 1011, 1011, 1053, 1053, 1060, 1060, 1075, 1075, 1081, 1081, 1133, 1133, 1139, 1139], "q = (1/2, 0, 1/2)": [40, 40, 48, 48, 49, 49, 52, 52, 55, 55, 58, 58, 64, 64, 85, 85, 102, 102, 112, 112, 126, 126, 132, 132, 138, 138, 157, 157, 167, 167, 173, 173, 234, 234, 236, 236, 335, 335, 340, 340, 355, 355, 372, 372, 376, 376, 387, 387, 427, 427, 432, 432, 467, 467, 478, 478, 563, 563, 571, 571, 601, 601, 614, 614, 639, 639, 642, 642, 1009, 1009, 1009, 1009, 1055, 1055, 1067, 1067, 1078, 1078, 1085, 1085, 1117, 1117, 1141, 1141], "q = (1/2, 1/2, 1/2)": [46, 46, 48, 48, 52, 52, 52, 52, 55, 55, 57, 57, 71, 71, 73, 73, 102, 102, 119, 119, 129, 129, 131, 131, 140, 140, 150, 150, 163, 163, 166, 166, 235, 235, 239, 239, 336, 336, 339, 339, 358, 358, 368, 368, 381, 381, 383, 383, 428, 428, 431, 431, 471, 471, 480, 480, 566, 566, 569, 569, 605, 605, 610, 610, 638, 638, 638, 638, 1009, 1009, 1009, 1009, 1059, 1059, 1059, 1059, 1077, 1077, 1077, 1077, 1133, 1133, 1135, 1135]}, "dispersion_cm-1": {"(ζ, 0, 0)": {"ζ = 0": [0, 0, 0, 31, 32, 43, 49, 49, 50, 51, 52, 59, 61, 63, 66, 69, 78, 89, 92, 95, 101, 104, 111, 120, 121, 125, 138, 146, 152, 160, 171, 181, 184, 202, 221, 265, 336, 342, 348, 350, 351, 360, 361, 376, 384, 387, 387, 416, 417, 427, 445, 454, 456, 469, 471, 491, 584, 584, 584, 586, 588, 594, 597, 601, 616, 622, 651, 669, 1006, 1011, 1016, 1017, 1034, 1036, 1038, 1063, 1068, 1081, 1099, 1099, 1110, 1137, 1141, 1146], "ζ = 1/4*": [30, 36, 41, 43, 48, 48, 50, 53, 53, 55, 57, 59, 61, 66, 68, 76, 88, 98, 98, 109, 114, 119, 122, 127, 135, 136, 147, 156, 162, 164, 170, 183, 191, 207, 225, 244, 337, 340, 346, 347, 354, 357, 366, 374, 381, 382, 391, 396, 414, 433, 441, 446, 464, 473, 473, 479, 565, 570, 574, 580, 598, 602, 603, 618, 624, 626, 650, 657, 1008, 1009, 1010, 1013, 1045, 1049, 1049, 1064, 1069, 1079, 1093, 1094, 1113, 1129, 1139, 1146], "ζ = 1/2": [31, 35, 38, 42, 42, 45, 49, 50, 51, 52, 58, 60, 61, 63, 72, 74, 74, 80, 95, 118, 119, 126, 132, 133, 135, 149, 150, 154, 168, 181, 186, 190, 228, 240, 248, 263, 333, 334, 338, 339, 346, 358, 364, 365, 374, 378, 379, 391, 421, 428, 432, 439, 460, 472, 474, 481, 570, 570, 571, 576, 601, 603, 605, 607, 638, 640, 640, 645, 1007, 1008, 1010, 1011, 1051, 1055, 1060, 1063, 1079, 1083, 1085, 1087, 1114, 1115, 1142, 1149]}, "(0, ζ, 0)": {"ζ = 0": [0, 0, 0, 31, 32, 48, 49, 50, 51, 52, 54, 59, 61, 62, 63, 66, 73, 85, 95, 101, 103, 104, 113, 118, 121, 125, 138, 146, 150, 152, 171, 181, 184, 202, 225, 265, 338, 342, 348, 350, 350, 360, 373, 376, 384, 387, 387, 391, 417, 427, 454, 456, 462, 469, 470, 471, 581, 584, 584, 587, 588, 592, 601, 601, 614, 634, 651, 669, 1006, 1011, 1016, 1018, 1032, 1034, 1036, 1038, 1067, 1068, 1099, 1099, 1116, 1137, 1146, 1175], "ζ = 1/4*": [16, 21, 30, 32, 34, 46, 48, 51, 51, 53, 56, 56, 60, 61, 68, 69, 76, 84, 89, 92, 102, 109, 113, 119, 123, 124, 132, 139, 148, 151, 174, 181, 186, 199, 232, 259, 339, 343, 348, 348, 353, 359, 374, 377, 380, 382, 393, 397, 417, 425, 456, 457, 463, 467, 470, 472, 582, 584, 587, 587, 588, 594, 598, 601, 616, 629, 654, 666, 1006, 1010, 1016, 1018, 1032, 1034, 1036, 1038, 1067, 1068, 1092, 1093, 1125, 1141, 1149, 1172], "ζ = 1/2": [30, 30, 32, 32, 44, 44, 50, 50, 54, 54, 56, 56, 60, 60, 74, 74, 76, 76, 86, 86, 101, 101, 121, 121, 125, 125, 128, 128, 148, 148, 177, 177, 194, 194, 246, 246, 342, 342, 346, 346, 357, 357, 376, 376, 379, 379, 399, 399, 420, 420, 458, 458, 463, 463, 472, 472, 583, 583, 587, 587, 592, 592, 598, 598, 621, 621, 660, 660, 1008, 1008, 1017, 1017, 1033, 1033, 1037, 1037, 1068, 1068, 1088, 1088, 1135, 1135, 1162, 1162]}, "(0, 0, ζ)": {"ζ = 0": [0, 0, 0, 31, 32, 43, 49, 49, 50, 51, 52, 59, 61, 63, 66, 67, 83, 89, 95, 96, 101, 104, 111, 118, 121, 125, 138, 146, 151, 152, 171, 181, 184, 202, 221, 265, 336, 342, 348, 350, 358, 360, 361, 376, 384, 387, 387, 415, 417, 427, 445, 456, 462, 469, 471, 479, 584, 584, 585, 586, 588, 595, 597, 601, 615, 622, 651, 669, 1006, 1015, 1016, 1017, 1033, 1034, 1036, 1038, 1068, 1081, 1099, 1099, 1128, 1141, 1145, 1146], "ζ = 1/4*": [20, 20, 34, 36, 39, 42, 48, 50, 51, 52, 55, 55, 61, 65, 66, 76, 81, 89, 90, 100, 101, 104, 108, 120, 125, 129, 142, 150, 152, 157, 160, 165, 182, 212, 212, 257, 339, 343, 347, 348, 355, 357, 367, 376, 386, 387, 395, 413, 416, 425, 451, 457, 461, 470, 470, 475, 584, 584, 586, 586, 588, 591, 598, 602, 616, 621, 654, 666, 1007, 1014, 1016, 1017, 1034, 1034, 1035, 1038, 1070, 1079, 1099, 1100, 1130, 1139, 1145, 1146], "ζ = 1/2": [27, 27, 40, 40, 46, 46, 49, 49, 52, 52, 60, 60, 63, 63, 72, 72, 89, 89, 95, 95, 97, 97, 124, 124, 126, 126, 144, 144, 148, 148, 166, 166, 187, 187, 235, 235, 345, 345, 347, 347, 352, 352, 374, 374, 387, 387, 408, 408, 419, 419, 459, 459, 463, 463, 470, 470, 585, 585, 586, 586, 587, 587, 601, 601, 619, 619, 660, 660, 1011, 1011, 1016, 1016, 1035, 1035, 1036, 1036, 1074, 1074, 1100, 1100, 1135, 1135, 1145, 1145]}}, "density_of_states": {"bin_width_cm-1": 100, "percent_of_modes": [23, 16, 4, 14, 10, 7, 8, 0, 0, 0, 14, 5]}, "mean_frequency_cm-1": 431, "mean_frequency_by_element_cm-1": {"Cs": 56, "Mg": 374, "P": 647, "O": 485}, "debye_temperature_of_the_mean_frequency_K": 827, "widest_gap_cm-1": 337, "branch_groups": [{"branches": 36, "range_cm-1": [0, 265], "kinetic_energy_percent": {"O": 51, "Cs": 33}}, {"branches": 20, "range_cm-1": [333, 493], "kinetic_energy_percent": {"O": 57, "Mg": 41}}, {"branches": 12, "range_cm-1": [562, 669], "kinetic_energy_percent": {"O": 59, "P": 29, "Mg": 13}}, {"branches": 4, "range_cm-1": [1006, 1018], "kinetic_energy_percent": {"O": 90}}, {"branches": 8, "range_cm-1": [1032, 1100], "kinetic_energy_percent": {"O": 64, "P": 36}}, {"branches": 4, "range_cm-1": [1108, 1175], "kinetic_energy_percent": {"O": 64, "P": 36}}], "zero_point_energy_meV_per_atom": 80.1, "vibrational_free_energy_meV_per_atom": {"50 K": 79, "100 K": 76, "200 K": 62, "298 K": 41, "600 K": -56, "1000 K": -237}, "vibrational_entropy_J_per_K_mol_atoms": {"50 K": 4.0, "100 K": 9.2, "200 K": 17.3, "298 K": 23.6, "600 K": 37.5, "1000 K": 49.2}, "isochoric_heat_capacity_J_per_K_mol_atoms": {"50 K": 5.7, "100 K": 9.3, "200 K": 14.2, "298 K": 17.4, "600 K": 21.9, "1000 K": 23.7}, "isochoric_specific_heat_at_298_K_J_per_g_K": 0.482, "mean_on_site_force_constant_N_per_m": {"Cs": 29, "Mg": 235, "P": 1040, "O": 347}, "rms_displacement_along_one_axis_at_298_K_Å": {"Cs": 0.15, "Mg": 0.105, "P": 0.1, "O": 0.155}, "rms_displacement_along_one_axis_at_0_K_Å": {"Cs": 0.05, "Mg": 0.052, "P": 0.045, "O": 0.071}, "rms_displacement_by_axis_at_298_K_Å": {"Cs": {"a": 0.155, "b": 0.143, "c": 0.151}, "Mg": {"a": 0.101, "b": 0.108, "c": 0.106}, "P": {"a": 0.094, "b": 0.106, "c": 0.1}, "O": {"a": 0.14, "b": 0.156, "c": 0.163}}}, "ground_state": {"method": "r²SCAN", "program": "dft", "energy_above_hull_meV_per_atom": 0, "magnetic_order": "none"}, "notes_on_the_results": {"notes": ["The zone's boundary is listed only where a wave doubles the cell. The softest mode there has 67% of its kinetic energy on Cs and 22% on O."]}, "run_times": {"this_property": ["r²SCAN single point (28 atoms, 32 k-points): 25 s on 4 vCPUs (AMD EPYC).", "r²SCAN single point, 190 runs: from 8 s (28 atoms, 32 k-points) to 46 s (56 atoms, 16 k-points) on 16 vCPUs, summing to 60 min.", "r²SCAN DFPT permittivity and Born charges with their ground state (28 atoms, 24 k-points, further k-points of its own for the field's response): 21 s on 16 vCPUs (AMD EPYC).", "phonopy, phonon spectrum and thermal properties from given force constants (28 atoms): 7 s on 4 vCPUs (AMD EPYC).", "phonopy, phonon density of states from given force constants (28 atoms): 3 s on 4 vCPUs (AMD EPYC).", "phonopy, phonon dispersion from given force constants (28 atoms): 2 s on 4 vCPUs (AMD EPYC).", "Together these used 16 vCPU-hours."]}}